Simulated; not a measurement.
{"formula": "Gd2USe5", "space_group": "Pnma", "property": "orbital make-up of the electronic states", "method": {"name": "r²SCAN, with Löwdin's projections of the states", "program": "our DFT code", "known_error": "In our tests on 61 crystals, our DFT code and VASP agreed within 0.05 eV on a centre and 1 point on a share nine times in ten, but another choice of orbitals often changes a share by 10 to 60% of itself, and typically moves a centre by 0.1 eV, or by 0.3 for an early metal's d and 0.7 for a metal's p."}, "notes": ["Our DFT code projects the states on free atoms' orbitals, made orthogonal by Löwdin's method, and our own script averages over energy, so counts and shares are approximate.", "A shell's centre is the mean energy of the middle 80% of its filled states, over all its element's atoms, and its marks are the means around their 10% and 90% points. Its count includes its share of the bonds, so a formally empty shell has one too.", "r²SCAN puts Gd's filled 4f states about 3 eV too high, and its empty ones too low.", "In reality the 5f states of U are much changed by spin–orbit coupling and by correlation, which are left out, so their figures are only a rough guide.", "The shares of the highest filled and the lowest empty state are means over any states that are degenerate with them. Those within 0.3 eV can differ, since a flatter band nearby can outweigh that state.", "The rest of the states lies in shells that aren't named, such as most elements' outer s, or in no orbital, as between the atoms. Most metals' empty p shells aren't projected on, so their neighbours' counts and shares take in part of that weight.", "The d shells of Gd and U are wide enough to take in part of the neighbours' states, so their weight in the filled states can be too high.", "These states are calculated without spin–orbit coupling, which would split Gd 4f and Se 4p, and could mix or swap the make-up of the band edges.", "The remaining notes are on the crystal's structure and ground state.", "A partly filled 5f shell has several states in r²SCAN, and a calculation can end in one that is up to 0.1 eV per atom above the lowest, with another gap and another ranking of the magnetic orders.", "The ground state's moments on uranium are the spins alone, without the orbital moments that spin–orbit coupling brings. The real moments on uranium, and their order, may be quite different, or they may vanish.", "r²SCAN puts the filled 5f levels of uranium too high and the empty ones too low, so the real gap may be much wider than r²SCAN's.", "The ground state's band edges weren't searched for again with spin–orbit coupling, so its gap with that may be too wide. The ground state's two gaps alone don't show whether spin–orbit coupling has inverted the bands.", "With spin–orbit coupling a gap in r²SCAN is usually too narrow, unless the bands are inverted, so it needn't be nearer the real one than the gap without.", "r²SCAN can choose the wrong magnetic order, or give one to a crystal that really has none."], "caution": "The crystal's structure or ground state is in some doubt; see the notes after the results.", "values": {"filled_shells": {"Gd 5d": {"electrons_per_atom": 1.8, "centre_eV": null, "lower_mark_eV": null, "upper_mark_eV": -1.7}, "Gd 4f": {"electrons_per_atom": 7.1, "centre_eV": -5.9, "lower_mark_eV": -5.9, "upper_mark_eV": -5.9}, "U 6d": {"electrons_per_atom": 2.4, "centre_eV": null, "lower_mark_eV": null, "upper_mark_eV": -1.8}, "U 5f": {"electrons_per_atom": 2.9, "centre_eV": -0.93, "lower_mark_eV": -2.7, "upper_mark_eV": -0.2}, "Se 4p": {"electrons_per_atom": 4.5, "centre_eV": -2.95, "lower_mark_eV": -4.7, "upper_mark_eV": -1.4}}, "shares_within_0.3_eV_of_the_valence_band_top_percent": {"U 5f": 71, "Se 4p": 21, "Gd 5d": 3, "U 6d": 2, "Gd 4f": 1, "the rest": 2}, "shares_within_0.3_eV_of_the_conduction_band_bottom_percent": {"U 5f": 80, "Se 4p": 7, "Gd 5d": 5, "U 6d": 4, "Gd 4f": 2, "the rest": 2}, "shares_of_the_highest_filled_state_percent": {"U 5f": 59, "Se 4p": 32, "U 6d": 3, "Gd 5d": 2, "Gd 4f": 2, "the rest": 2}, "shares_of_the_lowest_empty_state_percent": {"U 5f": 74, "Gd 5d": 12, "U 6d": 5, "Se 4p": 4, "Gd 4f": 1, "the rest": 4}}, "structure": {"cell": {"a": 12.313, "b": 8.353, "c": 7.807}, "sites": [["Gd", "8d", 0.1797, 0.0028, 0.0144], ["U", "4c", 0.4891, 0.25, 0.0791], ["Se", "4c", -0.0003, 0.25, 0.0385], ["Se", "4c", 0.2163, 0.25, 0.2971], ["Se", "4c", 0.3169, 0.25, 0.8255], ["Se", "8d", 0.1002, 0.0453, 0.6613]], "relaxed_in": "r²SCAN", "starting_structure": "a calculated one from the Materials Project"}, "ground_state": {"method": "r²SCAN", "program": "our DFT code", "energy_above_hull_meV_per_atom": 8, "magnetic_order": "antiferromagnetic", "kind_of_order_is_decided_in_this_method": false}, "notes_on_the_results": {"notes": ["Part of Gd 5d lies far down, among the s bands, which pull its lower mark down to −11.7 eV, and can pull its centre too, which comes out at −3.94 eV, so neither is given as a value.", "Part of U 6d lies far down, among the s bands, which pull its lower mark down to −12.9 eV, and can pull its centre too, which comes out at −4.70 eV, so neither is given as a value.", "Energies are from the valence-band top, and states are counted down to −12 eV, or −17 for Gd 5d, U 6d and Se 4p. A shell may have gaps between its marks, so its centre is a mean and needn't be a level. Weight in a distant band can pull a mark far out, and the centre too.", "The remaining notes are on the crystal's structure and ground state.", "The magnetic order is undecided, since the lowest states are too close to rank with confidence.", "The gap depends on the order: in r²SCAN and on the same k-points, another state, with a net moment of 2.0 μB per formula unit, has a gap that is 0.07 eV narrower."]}, "run_times": {"this_property": ["Our DFT code, r²SCAN single point with density of states, 2 runs (32 atoms, 245-point k-mesh for the density of states, spin-polarised): 28 min (48 k-points) and 51 min (120 k-points) on 16 vCPUs (AMD EPYC)."]}}